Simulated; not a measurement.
{"material": "amorphous SiO₂/largely crystalline HfO₂ with an oxide layer of Ge, at 3.6×10¹⁴ cations/cm²", "family": "thinner and thicker dipole layers between amorphous silica and largely crystalline hafnia", "design": {"dopant": "Ge", "codopant": null, "share": 50, "cations": 4}, "added_cations_1e14_per_cm2": {"Ge": 3.63}, "method": "Learned potentials made this structure. NEP89 quenched the two films, and PET-MAD relaxed them, and then, with every mass set to 25 u, melted the middle of the stack at 5000 K, held it at 3200 K for 4.5 ps, cooled it to 1400 K in 9 ps and then to 100 K, and relaxed it. r²SCAN in our DFT code at 500 eV (PAW, Γ point, dipole correction) then relaxed it for up to 12 steps, towards 0.12 eV/Å. Atoms tagged 0 stayed where the potentials put them, and those tagged 2 moved as one body. The undoped stacks' and crystalline oxides' values were calculated beforehand in our DFT code, with the same PAW files. A threshold shift is the vacuum step of a blank, which is the same stack with a layer of HfO₂, less this stack's. The blank's layer has as many cations as this one. What HSE06 adds to the blank is taken from a blank with eight. No cell was tested for whether bonds still join the silica to the hafnia.", "check_against_measurements": {"summary": "At these doses this method failed its check, on La, Al and Y. With 4 cations their shifts from the blank were 0.165 V off (root mean square), where predicting no shift gives 0.166, and with 12 they were 0.37 V off, against 0.29. From the stack with no layer, which wasn't the check's zero, they were 0.05 and 0.20 V off. At both doses the three came out in the measured order, and differences between them were 0.04 and 0.31 V off, against 0.26 and 0.47 for predicting none. The measured values were interpolated or scaled from other doses. The other elements, and the gap, thickness and energy, are unchecked.", "properties": {}}, "limits": "There is no silicon channel, gate metal or fixed charge, and the layer was put at the interface by hand. The potentials have no explicit long-range electrostatics. PET-MAD's energies favour large dipoles more than r²SCAN's do, so it probably exaggerates differences between layers. The slab's free faces can set its gap. The melt's height is fixed by an assumed volume for each oxide, which the added thickness mostly repeats.", "zero_of_the_shifts": "The blank only adds HfO₂ to HfO₂, which should shift nothing, yet its vacuum step lies 0.21 ± 0.05 V from that of the stack with no layer, for an unknown cause. So the zero of these shifts is unsure by about that much, and those from the blank were mostly more negative than the measured ones.", "cells": 125, "threshold_shift_V": {"mean": 0.013, "standard_error": 0.075}, "added_thickness_angstrom": {"mean": 1.422, "standard_error": 0.027}, "slab_gap_r2SCAN_plus_HSE06_opening_eV": {"mean": 4.821, "standard_error": 0.063}, "energy_per_cation_from_crystalline_oxide_eV": {"mean": 0.408, "standard_error": 0.062}, "single_cells_shifts_V": [-0.81, 0.88, -0.41, 0.53, -0.24, 0.41, -0.69, 0.35, -0.28, 0.68, -0.79, -0.09, -0.82, -0.0, 0.65, 0.06, 0.46, 1.22, -0.01, -1.29, -0.74, 1.37, 0.7, -0.04, 0.51, 1.32, -0.59, -1.04, 0.53, 0.37, 0.16, -0.24, 0.0, 0.41, -0.08, 1.1, 1.48, 0.34, -0.06, 0.13, 0.94, 0.07, 0.1, -0.44, 0.54, -1.01, -0.76, 1.69, -1.05, -1.32, 0.21, -0.65, 0.2, -0.63, -0.94, -0.21, -0.85, -1.0, 0.63, -0.71, -2.68, 0.82, 0.47, 0.6, 0.32, 0.6, -0.21, 0.52, 0.54, -0.17, 1.41, 0.21, -0.34, 0.6, 1.67, 0.26, 0.09, 0.81, -0.24, 0.26, 1.23, -0.39, -1.48, -0.68, 1.98, 0.76, -0.68, 0.49, -0.1, 0.47, 0.82, -1.06, 0.1, -2.19, -0.36, 1.24, -1.49, 0.29, 0.1, 0.89, -0.0, 0.32, -1.02, -0.45, -0.27, -0.01, -0.32, -0.14, 0.39, 0.91, -0.42, -1.78, 0.4, -0.99, -1.18, 0.9, 0.62, 1.54, -1.65, -0.29, -0.83, -1.26, 0.4, 0.17, 0.86], "report": "Means over 125 cells, each ± its standard error. Learned potentials melted, quenched and relaxed them, and r²SCAN relaxed their middles further.\nLeft out: 3 because the gap was under 0.2 eV.\nThreshold shift from the blank: +0.01 ± 0.07 V. Single cells scatter by 0.84 V, with quartiles of −0.59, +0.09 and +0.54 V.\nThat is a dipole of +0.01 ± 0.05 D for each added cation, counted positive where the hafnia's side is positive.\nFrom the stack with no layer, the shift would be +0.23 ± 0.07 V. At this dose that zero came nearer the measurements, on the three elements that were compared.\nFormal ionic charges on the same atoms, with no electronic screening, would give −0.21 ± 0.29 V from the blank.\nIn 3 of the cells, HSE06 at fixed atoms moves the shift by −0.05 ± 0.03 V. That isn't included.\nNo measured shift was compared for Ge.\nGe: effective coordination number 4.1, with Ge–O bonds of 1.77 Å. Of its oxygens, 33% also bind Si and 64% Hf. Its depths have a standard deviation of 1.8 Å.\nAgainst the stack with no layer, Si–O–Si bridges change by −1.2 ± 0.2 a cell, and oxygens on just one Si by +2.6 ± 0.4. Against the blank, whose HfO₂ itself opens about two bridges, they change by +0.3 ± 0.2 and −0.6 ± 0.4.\nThickness added to the stack with no layer: +1.42 ± 0.03 Å. The melt was held 1.27 Å taller, by an assumed 35.1 Å³ for each added cation with its oxygen, so this thickness mostly repeats an input.\nGap of the whole slab: 4.82 ± 0.06 eV, against 5.14 in the blank. It is r²SCAN's mean of 3.76 eV, plus the 1.06 eV that HSE06 adds in 3 of the cells.\nIn r²SCAN the highest filled state lies 95% on O, with 38% in the two unmelted outer layers. In r²SCAN the lowest empty state lies 48% on O, 36% on Hf, 13% on Ge, with 37% in the two unmelted outer layers. A state's shares are as our DFT code divides it among the atoms, and another division would give other shares.\nEnergy to take in a cation from GeO₂ (space group 136, relaxed in r²SCAN in VASP): +0.41 ± 0.06 eV. It includes what the fast quench leaves in the glass.\nThe blank's layer has as many cations as this one. What HSE06 adds to the blank is taken from a blank with eight. No cell was tested for whether bonds still join the silica to the hafnia.\nr²SCAN's root mean square force on the melted atoms was 0.17 eV/Å before it relaxed them. The largest force left in a cell has a median of 0.10 eV/Å, and is at most 1.25.", "run_times": ["melt and quench of 2 cells with the learned potential PET-MAD, 64 runs (156 atoms): 2,518 to 5,607 s each on 4 vCPUs (AMD EPYC, Intel Xeon).", "r²SCAN relaxation in our DFT code, 128 runs (156 atoms): 89 to 1,239 s each on 16 vCPUs (AMD EPYC, Intel Xeon).", "HSE06 single point in our DFT code, 3 runs (156 atoms): 444 to 1,556 s each on 16 vCPUs (AMD EPYC, Intel Xeon)."]}